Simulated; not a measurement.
{"film": "amorphous In–Ga–Zn oxide (In:Ga:Zn = 5:1:6)", "defect": "one added H", "series": "Added H atoms in amorphous In–Ga–Zn oxide (In:Ga:Zn = 5:1:6), from site to site", "method": "Plane-wave PAW DFT in our DFT code, at the one k-point (¼, ¼, ¼) and at the film's own fixed lattice. r²SCAN found the structures, with the middle of a smooth cutoff at 330 eV in the searches and then at 540 eV. HSE06, DD-PBE0 and HISS are single points at those structures, at 510 eV. DD-PBE0 has 1/ε∞ = 0.256 of exact exchange, by the film's calculated ε∞, and HISS is a double range-separated hybrid. An even number of electrons was relaxed without spin, and then tested for a lower magnetic state in r²SCAN, but in the hybrids only at saddles with a narrow gap. \"HSE06, relaxed\" is no single point, but has each structure converged again in HSE06. At each charge DFT relaxed starting structures about the site, and for a full shell that stayed there a learned potential proposed more. The lowest form at the site was taken, which needn't be the lowest in the cell. Where hops were searched, it then settled, step by step, into any lower minimum that it reaches with its electrons kept, either over less than 0.2 eV or, if that minimum is no hop away, by a way no higher than its lowest hop. Values are for the settled form unless they say otherwise. H was searched throughout one sphere, of radius 3.5 Å about an O, so its forms lie at different places. At +1 it's a hydroxyl. At −1 it was searched as H⁻ on metal, and separately as a hydroxyl beside two electrons that metals trap within 4.2 Å of the H, and a level takes the lower of those in each method unless it says otherwise. That second search mostly began by drawing two metals together as the O between them made way. It had no learned potential, hops or settling, so how fast its form arises is unknown, and charge 0 wasn't started from it. A hop moves an O or H by over 1.5 Å to another site, or changes what an H is bonded to. It keeps any trapped electrons at every minimum and saddle on its way, and in r²SCAN has a barrier back of at least 0.15 eV. Its barrier is r²SCAN's highest saddle over the start, with no zero-point energy or correction for images. Where it has several, those within 0.1 eV of that one were tested too, and some lower ones, as where its prefactor is large. Its rate adds the waiting time over any of them that lengthens the wait by a quarter or more in some method. An untested one may still be the slowest. A rate is along that one way, and counts no time in any minimum but the start. A hop's end may fall further. A single hop may be undone, so these aren't the activation energies of diffusion. Climbing-image nudged elastic bands (NEBs) ran towards the likeliest neighbouring minima. A saddle was sought at each hump, and any that converged was relaxed down both sides, until saddles, or NEBs with no hump, joined the two ends, or a few rounds had run. The lowest hops found are given, with each sort of end in turn. Rates are from harmonic transition-state theory with quantum modes and no thermal expansion, times Skodje and Truhlar's tunnelling factor for a parabolic barrier. A prefactor is one saddle's rate divided by exp(−barrier/kT), so it includes the zero-point energy, which the barrier leaves out. Every method's rate has r²SCAN's prefactor, in which any other mode within 15 cm⁻¹ of zero counts as 15. The modes are the whole cell's, at the lower cutoff. Structures and charges are r²SCAN's. In, Ga and Zn count as bonded to O within 2.65, 2.35 and 2.5 Å, and to H within 2.45, 2.2 and 2.25. A bond to O is broken or made if it passes that by 0.15 Å on both sides. Coordinates are in Å from the O, the vacant site, the H or the middle of two H.", "film's_making": "The film is modelled by 7 cubic, periodic and stoichiometric cells of 162 atoms, with no surface and no hydrogen of their own. A learned potential cooled each from a melt, at 10 K/ps from 1,900 to 700 K, at no pressure. 1 more of this film's cells was dropped for beginning to crystallise. r²SCAN relaxed the cells to zero pressure, though a cube keeps a shear stress of about 1 GPa, and aged them: it put a vacancy (neutral, and +2) or a proton at each O, or a hydride beside each metal atom, relaxed, undid that and relaxed again, and kept any form that was over 0.04 eV lower with no O–O or metal–metal bond. A wider search can still find lower ones. A sputtered or ALD film isn't made so, and its structure may differ.", "known_errors": "At 34 sites r²SCAN's search was repeated with twice the effort and another seed. Of their 50 lowest barriers, 37 stayed within 0.05 eV. The rest moved by a median of 24%, and three several-fold, mostly as the defect began in another form. At the full cutoff and with opposite finite differences, 12 hops' r²SCAN prefactors moved by 0.08 of a decade (root mean square; 20%), but the harmonic approximation itself wasn't tested. Converged again in cells eight times as large, in r²SCAN at the lower cutoff, 61 barriers moved by 0.10 eV (root mean square; 12% of their mean), and most where the defect rearranges the film widely. Nine more had saddles whose filled level lay over r²SCAN's conduction edge or within 0.3 eV of it, and at least four of those ionised. Even with their electrons kept at the defect, the nine fell by 25% on average (17% in HSE06 at those structures), and two by over 75%. At the same structures, 31 r²SCAN barriers differed in VASP by 0.05 eV (root mean square; 6%). Against the RPA at the same structures, 36 barriers of defects with H were on average 12% lower in r²SCAN, and 7 to 8% in HSE06 and DD-PBE0, while HISS's scattered by 12%. For 24 of bare vacancies, the root mean square difference was 5% in HSE06 and DD-PBE0, 10% in r²SCAN and 14% in HISS. ", "lab_check": "We found no measurement of single hops in a film, or of H⁻'s, so only H⁺'s long-range diffusion was tested. For H⁺ in crystalline In₂O₃, HSE06's diffusivity at 450 °C was 6 times the measured one, within our bar of 30 times, but its activation energy was 44% (0.21 eV) too high, which misses our bar of 25%. In amorphous InGaZnO₄, HSE06's diffusivity (a geometric mean of eight cells) was off from four measured ones by a factor of 12 (from the logarithms' root mean square), within the bar of 30, being about 12 times too low at 100 °C and 19 times too high at 400. Its activation energy was 54% (0.44 eV) over the slope through those four, which misses the bar of 25%, and the other methods' were 46 to 68% over. The search was widened after the first comparison, in which HSE06 had a factor of 14 and 61%. The four are from one study, by way of a later paper's figure, of films rich in H whose ratio we took to be 1:1:1, and don't lie on one line: deuterium's slope up to 200 °C is 0.89 eV, and H's from 300 °C is 1.29. In crystalline ZnO, where we set no bar as measured slopes disagree, HSE06's diffusivity at 300 °C was about 85 times two measured ones, which traps may lower. Models of films' anneals and transistors' drift that were built on like calculations have missed their tests against measurements.", "cell": {"atoms": "In30 Ga6 Zn36 O90", "side_Å": 12.75, "film's_density_g/cm³": 6.14}, "site": "cell 4, site 81, an O that was chosen at random, apart from its cell's others", "charges": [{"charge": "+1", "start": {"hydrogen_is": "a hydroxyl", "hydrogen": [{"nearest_O_Å": 0.99, "next_O_Å": 1.61, "between_those_O_Å": 2.51, "nearest_O's_metals": "Zn at 2.01 Å (4 O), In at 2.17 Å (5 O), Zn at 2.32 Å (5 O)", "Bader_charge_e": 0.61}]}, "search": "17 relaxations at neighbouring places, 30 NEBs and 36 saddles", "hops": [{"hop": "the proton moves to another O", "saddles_on_the_way": 3, "H_moves_Å": [3.01], "film's_change": {"furthest_move": "O by 0.60 Å", "move_over_0.5_Å": "1 O, 1 In and 1 Zn", "bonds_broken": "1 In–O and 1 Zn–O", "bonds_made": "2 In–O and 1 Zn–O"}, "saddle": {"its_unstable_mode_moves_most": "H", "hydrogen": [{"nearest_O_Å": 1.179, "next_O_Å": 1.28, "between_those_O_Å": 2.45, "nearest_O's_metals": "In at 2.19 Å (6 O), In at 2.24 Å (6 O), In at 2.29 Å (6 O)", "Bader_charge_e": 0.6}], "atoms_within_3.5_Å_of_the_moving_H_xyz": "H 0.00 0.00 0.00; O 0.33 -0.48 -1.02; O -0.23 0.74 1.03; In 0.25 1.66 -1.66; In 0.88 -0.70 2.20; O 2.38 -0.98 0.72; In -1.28 -1.56 -2.05; Zn -1.81 0.62 2.23; In 1.72 -2.30 -1.01; O -1.49 2.51 -0.88; O -0.90 -1.85 2.34; Zn 1.29 2.41 1.50; O 1.63 2.75 -0.45; O -1.29 0.55 -2.91; O -1.96 -2.76 -0.52; Zn 3.38 0.64 0.15", "imaginary_wavenumber_cm⁻¹": 857}, "end": {"hydrogen_is": "a hydroxyl", "hydrogen": [{"nearest_O_Å": 1.05, "next_O_Å": 1.45, "between_those_O_Å": 2.49, "nearest_O's_metals": "In at 2.27 Å (6 O), In at 2.31 Å (6 O), In at 2.37 Å (5 O), In at 2.46 Å (6 O)", "Bader_charge_e": 0.62}]}, "end_over_the_start_eV": {"r²SCAN": 0.27, "HSE06": 0.28, "DD-PBE0": 0.29, "HISS": 0.35, "HSE06, relaxed": 0.28}, "barrier_eV": {"r²SCAN": 0.49, "HSE06": 0.55, "DD-PBE0": 0.56, "HISS": 0.66, "HSE06, relaxed": 0.55}, "barrier's_range_across_methods": {"eV": 0.17, "percent_of_their_mean": 30}, "zero-point_change_eV": -0.13, "other_saddles_that_slow_it": [{"over_r²SCAN's_highest_eV": {"r²SCAN": -0.04, "HSE06": -0.05, "DD-PBE0": -0.06, "HISS": -0.11}, "imaginary_wavenumber_cm⁻¹": 132, "zero-point_change_eV": -0.03, "prefactor_THz": {"100 °C": 19.0, "250 °C": 19.0, "400 °C": 19.0}}], "rates": {"100 °C": {"prefactor_THz": 520.0, "log10_of_the_rate_per_second": {"r²SCAN": 7.1, "HSE06": 6.5, "DD-PBE0": 6.5, "HISS": 5.5, "HSE06, relaxed": 6.5}, "range_in_decades": 1.6, "H's_rate_over_D's": 1.3}, "250 °C": {"prefactor_THz": 200.0, "log10_of_the_rate_per_second": {"r²SCAN": 8.8, "HSE06": 8.4, "DD-PBE0": 8.4, "HISS": 7.7, "HSE06, relaxed": 8.4}, "range_in_decades": 1.1, "H's_rate_over_D's": 1.3}, "400 °C": {"prefactor_THz": 130.0, "log10_of_the_rate_per_second": {"r²SCAN": 9.8, "HSE06": 9.5, "DD-PBE0": 9.4, "HISS": 8.9, "HSE06, relaxed": 9.4}, "range_in_decades": 0.9, "H's_rate_over_D's": 1.3}}, "notes": ["Its rates, and H's over D's (in r²SCAN), count the other saddle given too, while the barrier and the prefactor beside them are those of r²SCAN's highest alone. A height over it is from single points at both saddles, as the search left them, with spin tested only at a narrow gap. Relaxed HSE06 takes HSE06's."]}, {"hop": "the proton moves to another O", "saddles_on_the_way": 2, "at_the_highest": "a rearrangement on the way", "H_moves_Å": [2.95], "film's_change": {"furthest_move": "In by 0.59 Å", "move_over_0.5_Å": "1 In", "bonds_made": "1 In–O"}, "saddle": {"its_unstable_mode_moves_most": "Zn", "hydrogen": [{"nearest_O_Å": 0.978, "next_O_Å": 1.7, "between_those_O_Å": 2.65, "nearest_O's_metals": "In at 2.09 Å (5 O), In at 2.14 Å (6 O)", "Bader_charge_e": 0.6}], "atoms_within_3.5_Å_of_the_moving_H_xyz": "H 0.00 0.00 0.00; O 0.18 -0.96 -0.10; O -0.25 1.54 0.66; Zn 0.32 1.82 -1.19; Zn 0.18 0.28 2.21; In -1.44 -1.98 -0.93; O -2.60 -0.81 0.41; O 1.94 0.92 -1.79; In 1.98 -1.96 -0.66; O 1.99 0.80 2.37; O -0.89 1.56 -2.65; In -2.25 2.21 0.78; Zn 1.44 2.62 1.46; O 1.61 -2.44 1.62; O 3.35 -0.58 0.19; O -0.99 -0.80 3.17", "imaginary_wavenumber_cm⁻¹": 88}, "end": {"hydrogen_is": "a hydroxyl", "hydrogen": [{"nearest_O_Å": 0.979, "next_O_Å": 1.86, "between_those_O_Å": 2.76, "nearest_O's_metals": "Zn at 2.08 Å (4 O), In at 2.17 Å (6 O), In at 2.17 Å (5 O)", "Bader_charge_e": 0.59}]}, "end_over_the_start_eV": {"r²SCAN": 0.42, "HSE06": 0.42, "DD-PBE0": 0.42, "HISS": 0.44, "HSE06, relaxed": 0.42}, "barrier_eV": {"r²SCAN": 0.66, "HSE06": 0.71, "DD-PBE0": 0.71, "HISS": 0.8, "HSE06, relaxed": 0.71}, "barrier's_range_across_methods": {"eV": 0.15, "percent_of_their_mean": 21}, "zero-point_change_eV": -0.03, "other_saddles_that_slow_it": [{"over_r²SCAN's_highest_eV": {"r²SCAN": -0.07, "HSE06": -0.09, "DD-PBE0": -0.09, "HISS": -0.1}, "imaginary_wavenumber_cm⁻¹": 68, "zero-point_change_eV": -0.03, "prefactor_THz": {"100 °C": 18.0, "250 °C": 16.0, "400 °C": 15.0}}], "rates": {"100 °C": {"prefactor_THz": 15.0, "log10_of_the_rate_per_second": {"r²SCAN": 4.3, "HSE06": 3.6, "DD-PBE0": 3.6, "HISS": 2.3, "HSE06, relaxed": 3.6}, "range_in_decades": 2.0, "H's_rate_over_D's": 1.0}, "250 °C": {"prefactor_THz": 15.0, "log10_of_the_rate_per_second": {"r²SCAN": 6.8, "HSE06": 6.3, "DD-PBE0": 6.3, "HISS": 5.4, "HSE06, relaxed": 6.3}, "range_in_decades": 1.4, "H's_rate_over_D's": 1.0}, "400 °C": {"prefactor_THz": 14.0, "log10_of_the_rate_per_second": {"r²SCAN": 8.1, "HSE06": 7.8, "DD-PBE0": 7.8, "HISS": 7.1, "HSE06, relaxed": 7.8}, "range_in_decades": 1.1, "H's_rate_over_D's": 1.0}}, "notes": ["Its rates, and H's over D's (in r²SCAN), count the other saddle given too, while the barrier and the prefactor beside them are those of r²SCAN's highest alone. A height over it is from single points at both saddles, as the search left them, with spin tested only at a narrow gap. Relaxed HSE06 takes HSE06's."]}, {"hop": "the proton moves to another O", "saddles_on_the_way": 2, "H_moves_Å": [2.84], "film's_change": {"furthest_move": "Zn by 1.27 Å", "move_over_0.5_Å": "2 Zn, 2 O and 1 In", "bonds_broken": "4 Zn–O", "bonds_made": "1 In–O and 2 Zn–O"}, "saddle": {"its_unstable_mode_moves_most": "H", "hydrogen": [{"nearest_O_Å": 1.194, "next_O_Å": 1.3, "between_those_O_Å": 2.42, "nearest_O's_metals": "Zn at 1.99 Å (4 O), Zn at 1.99 Å (4 O), In at 2.18 Å (5 O)", "Bader_charge_e": 0.58}], "atoms_within_3.5_Å_of_the_moving_H_xyz": "H 0.00 0.00 0.00; O 0.65 -0.32 0.95; O -0.82 -0.30 -0.97; In 0.11 -2.12 -0.16; Zn -0.60 0.20 2.42; Zn -2.51 -0.60 0.10; Zn 1.20 2.24 -0.63; O 2.67 0.86 -0.49; Zn 2.49 0.28 1.42; O -2.05 -1.01 1.96; O -0.65 2.94 -0.58; O 1.72 -2.26 -1.48; Zn -2.21 1.96 -1.23; O 1.00 1.71 -2.56; Zn 2.63 -0.57 -1.98; In -0.31 0.19 -3.34; O -0.65 2.17 2.62", "imaginary_wavenumber_cm⁻¹": 1138}, "end": {"hydrogen_is": "a hydroxyl", "hydrogen": [{"nearest_O_Å": 0.977, "next_O_Å": 2.1, "between_those_O_Å": 2.79, "nearest_O's_metals": "Zn at 2.03 Å (4 O), Zn at 2.07 Å (4 O), In at 2.25 Å (5 O)", "Bader_charge_e": 0.57}]}, "end_over_the_start_eV": {"r²SCAN": 0.46, "HSE06": 0.55, "DD-PBE0": 0.56, "HISS": 0.67, "HSE06, relaxed": 0.55}, "barrier_eV": {"r²SCAN": 0.73, "HSE06": 0.82, "DD-PBE0": 0.83, "HISS": 1.0, "HSE06, relaxed": 0.82}, "barrier's_range_across_methods": {"eV": 0.27, "percent_of_their_mean": 32}, "zero-point_change_eV": -0.14, "rates": {"100 °C": {"prefactor_THz": 980.0, "log10_of_the_rate_per_second": {"r²SCAN": 5.1, "HSE06": 3.9, "DD-PBE0": 3.7, "HISS": 1.4, "HSE06, relaxed": 3.9}, "range_in_decades": 3.7, "H's_rate_over_D's": 4.5}, "250 °C": {"prefactor_THz": 240.0, "log10_of_the_rate_per_second": {"r²SCAN": 7.3, "HSE06": 6.5, "DD-PBE0": 6.4, "HISS": 4.7, "HSE06, relaxed": 6.5}, "range_in_decades": 2.6, "H's_rate_over_D's": 2.9}, "400 °C": {"prefactor_THz": 120.0, "log10_of_the_rate_per_second": {"r²SCAN": 8.6, "HSE06": 8.0, "DD-PBE0": 7.9, "HISS": 6.6, "HSE06, relaxed": 7.9}, "range_in_decades": 2.0, "H's_rate_over_D's": 2.3}}}]}, {"charge": "−1", "start": {"hydrogen_is": "H on metal", "hydrogen": [{"nearest_O_Å": 2.546, "its_metals": "In at 2.13 Å (5 O), In at 2.17 Å (4 O), In at 2.17 Å (5 O)", "Bader_charge_e": -0.52}]}, "search": "22 relaxations at neighbouring places, 12 NEBs and 21 saddles", "ionising": "It can give electrons to the conduction band, as it becomes a hydroxyl. In r²SCAN the lowest such way found has its top 0.84 eV over the start. That is only an upper bound, and has no rate, since the band lies well over its true edge at this k-point.", "hops": [{"hop": "H moves among the metals", "saddles_on_the_way": 1, "H_moves_Å": [2.9], "film's_change": {"furthest_move": "O by 1.07 Å", "move_over_0.5_Å": "3 O", "bonds_broken": "1 In–O", "bonds_made": "3 In–O"}, "saddle": {"its_unstable_mode_moves_most": "H", "hydrogen": [{"nearest_O_Å": 2.228, "its_metals": "Zn at 1.66 Å (3 O), In at 1.79 Å (4 O)", "Bader_charge_e": -0.4}], "atoms_within_3.5_Å_of_the_moving_H_xyz": "H 0.00 0.00 0.00; Zn -0.67 0.94 1.20; In 0.52 0.38 -1.67; O 0.09 -1.39 1.74; O -0.05 -1.71 -1.71; O -0.79 2.29 -0.30; Zn 1.66 -0.28 2.10; In 0.10 -2.74 0.17; O 0.88 1.65 2.19; O 2.10 1.64 -1.13; Zn 2.11 2.28 0.78; O -2.27 1.03 2.16; O 3.23 0.03 0.82", "imaginary_wavenumber_cm⁻¹": 196}, "end": {"hydrogen_is": "H on metal", "hydrogen": [{"nearest_O_Å": 2.323, "its_metals": "In at 1.82 Å (4 O), Zn at 1.83 Å (4 O)", "Bader_charge_e": -0.4}]}, "end_over_the_start_eV": {"r²SCAN": 0.27, "HSE06": 0.34, "DD-PBE0": 0.34, "HISS": 0.46, "HSE06, relaxed": 0.36}, "barrier_eV": {"r²SCAN": 0.47, "HSE06": 0.54, "DD-PBE0": 0.54, "HISS": 0.61, "HSE06, relaxed": 0.53}, "barrier's_range_across_methods": {"eV": 0.13, "percent_of_their_mean": 25}, "zero-point_change_eV": 0.02, "rates": {"100 °C": {"prefactor_THz": 2.7, "log10_of_the_rate_per_second": {"r²SCAN": 6.1, "HSE06": 5.2, "DD-PBE0": 5.1, "HISS": 4.3, "HSE06, relaxed": 5.2}, "range_in_decades": 1.8, "H's_rate_over_D's": 0.9}, "250 °C": {"prefactor_THz": 3.7, "log10_of_the_rate_per_second": {"r²SCAN": 8.0, "HSE06": 7.4, "DD-PBE0": 7.3, "HISS": 6.7, "HSE06, relaxed": 7.4}, "range_in_decades": 1.3, "H's_rate_over_D's": 1.0}, "400 °C": {"prefactor_THz": 4.3, "log10_of_the_rate_per_second": {"r²SCAN": 9.1, "HSE06": 8.6, "DD-PBE0": 8.6, "HISS": 8.1, "HSE06, relaxed": 8.6}, "range_in_decades": 1.0, "H's_rate_over_D's": 1.0}}}]}], "note_on_the_runs": "A run of rough relaxations has up to four, with the time of all and the steps of the longest.", "run_times": ["rough r²SCAN relaxations of a search, in our DFT code, 11 runs (163 atoms): 53 to 383 s each on 8 vCPUs (AMD EPYC, Intel Xeon).", "rough r²SCAN bands, with their saddles and descents, in our DFT code, 42 runs (163 atoms): 91 to 1,598 s each on 8 vCPUs (AMD EPYC, Intel Xeon).", "r²SCAN saddle search and single point, in our DFT code, 5 runs (163 atoms): 187 to 708 s each on 8 vCPUs (AMD EPYC, Intel Xeon).", "single points in HSE06, DD-PBE0, HISS, with the search for lower states, in our DFT code, 6 runs (163 atoms): 36 to 43 s each on one H200.", "HSE06 saddle search and single point, in our DFT code, 4 runs (163 atoms): 25 to 36 s each on one H200.", "r²SCAN relaxation and single point, in our DFT code, 4 runs (163 atoms): 150 to 190 s each on 8 vCPUs (AMD EPYC).", "HSE06 relaxation and single point, in our DFT code, 4 runs (163 atoms): 19 to 21 s each on one H200.", "the whole cell's rough r²SCAN force constants, by finite differences, in our DFT code, 6 runs (163 atoms): 161 to 173 s each on one H200.", "single points in HSE06, DD-PBE0, HISS, with the search for lower states, in our DFT code, 2 runs (163 atoms): 38 to 39 s each on one H100.", "the whole cell's rough r²SCAN force constants, by finite differences, in our DFT code, 2 runs (163 atoms): 183 to 212 s each on one H100.", "single points in r²SCAN, HSE06, DD-PBE0, HISS, with the search for lower states, in our DFT code, 4 runs (163 atoms): 39 to 55 s each on one H100."]}